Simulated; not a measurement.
{"formula": "Ti2Pd9Sn", "space_group": "P4/mmm", "property": "relaxed structure and formation energy", "method": {"name": "r²SCAN", "program": "dft", "known_error": "On alloys and other crystals with few anions or none in our tests, it missed measured formation enthalpies by 0.05 eV per atom and volumes by 1.5% on average. Its competing phases and elements may have used any of our builds. Put on one zero, their energies agreed within 0.13 meV per atom in nine of ten, but about one magnetic run in fifty ended in another state."}, "notes": ["A learned potential took the relaxation's first steps, and DFT finished it. No distortion of lower symmetry was looked for, except any that an order of spins or orbitals brings, so the crystal may be unstable against one.", "The values with spin–orbit coupling rest on a further run, with no atom moved. All the others leave it out.", "The hull is built from a list of measured and predicted phases of these elements, in the same method. Most of those were relaxed by a learned potential and then loosely by DFT, which in a few left the potential's cell as it was.", "In our tests the cohesive energies of 22 transition metals missed by 0.4 eV per atom on average, and a compound carries its elements' errors in proportion.", "The states at the Fermi level are averaged over about 0.1 eV.", "A label such as Pd1 counts that element's sites, in the structure's order.", "The formation energy is relative to ω-Ti (lower in r²SCAN than its usual form), fcc Pd (ferromagnetic in r²SCAN, unlike the real metal; the moments lower that metal by about 10 meV per Pd atom) and grey Sn.", "Our list of phases has no other structure of this formula, so none was compared.", "r²SCAN puts grey tin, the reference for Sn, about 0.1 eV per atom too far below white tin, the metal (against the real difference in Mehl et al., arXiv:2010.07168). So a metal's formation energy can be about 0.1 eV too high for each Sn atom, as our fit to measured intermetallics also finds, with a wide scatter. That changes its energy above the hull only where elemental Sn is a competing phase."], "values": {"formation_energy_eV_per_atom": -0.608, "energy_above_hull_meV_per_atom": 0, "cohesive_energy_eV_per_atom": 4.74, "band_gap_eV": 0.0, "states_at_fermi_level_per_eV_per_atom": 0.14, "unenhanced_sommerfeld_coefficient_mJ_per_K2_per_mol_of_atoms": 0.32, "density_g_per_cm3": 10.69, "volume_Å3_per_atom": 15.17, "magnetic_order": "none", "formation_energy_with_spin_orbit_eV_per_atom": -0.605, "band_gap_with_spin_orbit_eV": 0.0, "states_at_fermi_level_with_spin_orbit_per_eV_per_atom": 0.14, "dimensions_of_bonding": 3, "is_polar": false, "nearest_neighbours_Å": {"Ti–Pd": 2.72, "Pd–Pd": 2.73, "Pd–Sn": 2.78}, "neighbours": {"Ti": "12 Pd (4 at 2.72, 4 at 2.76 and 4 at 2.78 Å) [cuboctahedron]", "Pd1": "4 Sn at 2.78 Å and 8 Pd at 2.86 Å [cuboctahedron]", "Pd2": "8 Pd (4 at 2.75 and 4 at 2.78 Å) and 4 Ti at 2.76 Å [cuboctahedron]", "Pd3": "8 Pd (4 at 2.73 and 4 at 2.75 Å) and 4 Ti at 2.78 Å [cuboctahedron]", "Pd4": "2 Ti at 2.72 Å, 8 Pd (2 at 2.73, 4 at 2.78 and 2 at 2.86 Å) and 2 Sn at 2.86 Å [cuboctahedron]", "Sn": "12 Pd (4 at 2.78 and 8 at 2.86 Å) [cuboctahedron]"}, "shortest_distances_of_other_pairs_Å": {"Ti–Ti": 3.88, "Sn–Sn": 3.93, "Ti–Sn": 3.96}, "lowest_mixture_of_other_formulas": [{"formula": "TiPd6Sn", "space_group": "P4/mmm", "share_of_atoms": 0.667, "formation_energy_eV_per_atom": -0.582, "structure_is_from": "Alexandria"}, {"formula": "TiPd3", "space_group": "P6_3/mmc", "share_of_atoms": 0.333, "formation_energy_eV_per_atom": -0.658, "structure_is_from": "the Materials Project"}], "energy_above_that_mixture_meV_per_atom": -1}, "structure": {"cell": {"a": 3.928, "c": 11.798}, "sites": [["Ti", "2g", 0, 0, 0.3357], ["Pd", "1c", 0.5, 0.5, 0], ["Pd", "2e", 0, 0.5, 0.5], ["Pd", "2h", 0.5, 0.5, 0.3372], ["Pd", "4i", 0, 0.5, 0.1761], ["Sn", "1a", 0, 0, 0]], "relaxed_in": "r²SCAN", "before_relaxation": {"source": "a calculated one from the Alexandria database", "space_group": "P4/mmm", "cell": {"a": 3.963, "c": 11.903}, "sites": [["Ti", "2g", 0, 0, 0.3356], ["Pd", "1c", 0.5, 0.5, 0], ["Pd", "2e", 0, 0.5, 0.5], ["Pd", "2h", 0.5, 0.5, 0.3372], ["Pd", "4i", 0, 0.5, 0.1762], ["Sn", "1a", 0, 0, 0]]}}, "notes_on_the_results": {"notes": ["The relaxed crystal is itself among the listed phases, one from Alexandria.", "No lower state came from starting with parallel or opposed spins."]}, "run_times": {"relaxation_and_ground_state": ["The learned potential PET-MAD, first guess at the structure, which DFT may not use (12 atoms): 13 s on 4 vCPUs (AMD EPYC).", "r²SCAN single point, 10 runs (12 atoms): from 10 s (200 k-points, light settings) to 23 s (243 k-points, spin-polarised, light settings) on 4 vCPUs (AMD EPYC), summing to 2.4 min.", "r²SCAN single point, 4 runs (24 atoms, spin-polarised, light settings): from 12 s (100 k-points) to 25 s (128 k-points) on 16 vCPUs (AMD EPYC), summing to 64 s.", "r²SCAN relaxation (12 atoms, 196 k-points, 5 steps): 9 s on 16 vCPUs (AMD EPYC).", "r²SCAN single point with band energies (12 atoms, 256 k-points, bands at 126 k-points): 12 s on 16 vCPUs (AMD EPYC).", "r²SCAN single point with density of states (12 atoms, 128 k-points, 1,024-point k-mesh for the density of states): 8 s on 16 vCPUs (AMD EPYC).", "r²SCAN+SOC single point with density of states (12 atoms, 128 k-points, 1,024-point k-mesh for the density of states): 30 s on 16 vCPUs (AMD EPYC).", "Together these used 43 vCPU-minutes."]}}